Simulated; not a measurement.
{"formula": "CsZnScS3", "space_group": "Cmcm", "property": "relaxed structure and formation energy", "method": {"name": "r²SCAN+rVV10", "program": "dft"}, "notes": ["A learned potential took the relaxation's first steps, and DFT finished it. No distortion of lower symmetry was looked for, except any that an order of spins or orbitals brings, so the crystal may be unstable against one.", "The hull is built from a list of measured and predicted phases of these elements, in the same method. Most of those were relaxed by a learned potential and then loosely by DFT, which in a few left the potential's cell as it was.", "In our tests the cohesive energies of 22 transition metals missed by 0.4 eV per atom on average, and a compound carries its elements' errors in proportion.", "A label such as S1 counts that element's sites, in the structure's order.", "Our list of phases has no other structure of this formula, so none was compared.", "The gap in r²SCAN+rVV10 is typically 20 to 30% too narrow, by our tests."], "values": {"formation_energy_eV_per_atom": -1.701, "energy_above_hull_meV_per_atom": 0, "cohesive_energy_eV_per_atom": 4.35, "band_gap_eV": 2.42, "gap_is_direct": false, "least_direct_gap_eV": 2.5, "density_g_per_cm3": 3.82, "volume_Å3_per_atom": 24.58, "magnetic_order": "none", "dimensions_of_bonding": 3, "is_polar": false, "nearest_neighbours_Å": {"Zn–S": 2.29, "Sc–S": 2.61, "Cs–S": 3.48}, "neighbours": {"Cs": "8 S (2 at 3.48, 4 at 3.58 and 2 at 3.62 Å)", "Zn": "4 S (2 at 2.29 and 2 at 2.36 Å) [ZnS₄ tetrahedron, angles 106 to 123°]", "Sc": "6 S (4 at 2.61 and 2 at 2.64 Å) [ScS₆ octahedron, angles 86 to 94°]", "S1": "2 Zn at 2.36 Å (108° apart), 2 Sc at 2.64 Å and 2 Cs at 3.48 Å", "S2": "1 Zn at 2.29 Å, 2 Sc at 2.61 Å and 3 Cs (2 at 3.58 and 1 at 3.62 Å)"}, "shortest_distances_of_other_pairs_Å": {"Zn–Sc": 3.22, "Cs–Cs": 3.83, "Zn–Zn": 3.83, "Sc–Sc": 3.83, "Cs–Zn": 3.87}, "lowest_mixture_of_other_formulas": [{"formula": "CsSc3S5", "space_group": "Pnma", "share_of_atoms": 0.5, "formation_energy_eV_per_atom": -2.177, "structure_is_from": "OQMD"}, {"formula": "Cs2Zn3S4", "space_group": "Ibam", "share_of_atoms": 0.5, "formation_energy_eV_per_atom": -1.189, "structure_is_from": "the Materials Project"}], "energy_above_that_mixture_meV_per_atom": -18}, "structure": {"cell": {"a": 3.83, "b": 15.29, "c": 10.073}, "sites": [["Cs", "4c", 0, 0.2593, 0.25], ["Zn", "4c", 0, 0.5396, 0.25], ["Sc", "4a", 0, 0, 0], ["S", "4c", 0, 0.949, 0.25], ["S", "8f", 0, 0.3888, 0.5507]], "relaxed_in": "r²SCAN+rVV10", "before_relaxation": {"source": "a calculated one, made by putting other elements into a structure from the Materials Project or the Crystallography Open Database and relaxing it with the learned potential PET-OMat", "space_group": "Cmcm", "cell": {"a": 3.882, "b": 15.566, "c": 10.183}, "sites": [["Cs", "4c", 0, 0.2585, 0.25], ["Zn", "4c", 0, 0.5374, 0.25], ["Sc", "4a", 0, 0, 0], ["S", "4c", 0, 0.948, 0.25], ["S", "8f", 0, 0.3912, 0.5515]]}}, "notes_on_the_results": {"notes": ["Through its 4 S, Zn shares edges with 4 Sc, and corners with 2 Zn (Zn–S–Zn 108°). Through its 6 S, Sc shares edges with 4 Zn and 2 Sc, and corners with 2 Sc (Sc–S–Sc 146°). That count leaves out Cs.", "The formation energy is relative to bcc Cs, hcp Zn, hcp Sc (ferromagnetic in r²SCAN+rVV10, unlike the real metal; the moments lower that metal by about 40 meV per Sc atom) and orthorhombic S₈.", "No moments survive from a start with parallel spins.", "The band gap is indirect, from Γ to the zone-boundary point k = (0.5, 0.5, 0). The least direct gap lies at Γ. Here k is in the reciprocal axes of the conventional cell."], "on_the_method": {"known_error": "On compounds with a large volume per atom in our tests, it missed measured formation enthalpies by 0.06 eV per atom and volumes by 1.7% on average. Its competing phases and elements may have used any of our builds. Put on one zero, their energies agreed within 0.13 meV per atom in nine of ten, but about one magnetic run in fifty ended in another state."}}, "run_times": {"relaxation_and_ground_state": ["r²SCAN+rVV10 single point, 2 runs (12 atoms): 25 s (48 k-points, spin-polarised) and 27 s (144 k-points) on 4 vCPUs (Intel Xeon).", "r²SCAN+rVV10 relaxation (12 atoms, 48 k-points, 5 steps): 9 s on 4 vCPUs (AMD EPYC 9R45).", "r²SCAN+rVV10 single point with band energies, 2 runs (12 atoms, 48 k-points): 16 s (bands at 30 k-points) and 20 s (bands at 67 k-points) on 4 vCPUs (Intel Xeon 6975P-C).", "Together these used 6.5 vCPU-minutes."]}}